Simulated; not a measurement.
{"formula": "Ba2HfSe2S2", "space_group": "I4/mmm", "property": "Seebeck coefficient against doping and temperature", "of": {"carriers": "electrons"}, "method": {"name": "Boltzmann equation at a constant relaxation time, on HSE06's bands with spin–orbit coupling, as our own script fitted them to its levels and r²SCAN's", "program": "The DFT code and BoltzTraP2 26.3.1", "known_error": "In our tests on 16 doped crystals with gaps under 1 eV in r²SCAN, it missed 66 measured coefficients by 20 μV/K in the median, and nine in ten by under 70. Our checks add no k-points between the lines that a note describes, so a value can occasionally be off by several times what they show, above all where many bands cross near an edge, as in a supercell."}, "notes": ["Each mass is that of one parabolic band with as many electrons and the same conductivity or Seebeck coefficient.", "While one sign of carrier conducts, the coefficient depends on how the relaxation time changes with energy, and not on its length. The second set of values has scattering in proportion to the density of states, which in doped crystals missed measurements by more, nearly always falling short, and sometimes had the wrong sign.", "The highest power factor is sought among the dopings of 10¹⁷ to 10²¹ per cm³ that give the coefficient the carriers' own sign, and leave the Fermi level within 0.5 eV of the gap.", "Doping only moves the Fermi level in the static crystal's bands, which is crude at 10²¹ per cm³. Phonon drag and polarons are left out, and whether the crystal can be so doped or so heated isn't calculated.", "The remaining notes are on the crystal's structure and ground state.", "With spin–orbit coupling a gap in r²SCAN+rVV10 is usually too narrow, so it needn't be nearer the real one than the gap without."], "caution": "Some of these results are doubtful; see the notes after them.", "structure": {"cell": {"a": 4.939, "c": 16.352}, "sites": [["Ba", "4e", 0, 0, 0.3611], ["Hf", "2a", 0, 0, 0], ["Se", "4e", 0, 0, 0.1644], ["S", "4c", 0, 0.5, 0]], "relaxed_in": "r²SCAN+rVV10", "starting_structure": "a calculated one from the Alexandria database"}, "values": {"net_doping_per_cm3": [1e+18, 1e+19, 1e+20, 1e+21], "seebeck_coefficient_microvolt_per_K": {"300 K": [-444, -247, -66, null], "600 K": [-505, -307, -115, null], "900 K": [-540, -343, -148, null]}, "seebeck_coefficient_with_scattering_by_density_of_states_microvolt_per_K": {"300 K": [-438, -241, -61, null], "600 K": [-498, -300, -107, null], "900 K": [-532, -333, -138, null]}, "seebeck_coefficient_by_axis_microvolt_per_K": {"a": {"300 K": [-444, -247, -66, null], "600 K": [-505, -307, -115, null], "900 K": [-541, -343, -148, null]}, "c": {"300 K": [null, null, null, null], "600 K": [null, null, null, null], "900 K": [null, null, null, null]}}, "conductivity_over_relaxation_time_1e18_per_ohm_m_s": {"300 K": [0.1, 1.0, 9.5, null], "600 K": [0.096, 0.96, 9.2, null], "900 K": [0.093, 0.92, 8.9, null]}, "conductivity_over_relaxation_time_by_axis_1e18_per_ohm_m_s": {"a": {"300 K": [0.15, 1.5, 14, null], "600 K": [0.14, 1.4, 14, null], "900 K": [0.14, 1.4, 13, null]}, "c": {"300 K": [null, null, null, null], "600 K": [null, null, null, null], "900 K": [null, null, null, null]}}, "undoped_seebeck_coefficient_microvolt_per_K": {"600 K": -599, "900 K": -469}, "undoped_seebeck_coefficient_with_scattering_by_density_of_states_microvolt_per_K": {"600 K": -930, "900 K": -729}, "undoped_seebeck_coefficient_by_axis_microvolt_per_K": {"a": {"600 K": -909, "900 K": -635}, "c": {"600 K": 1324, "900 K": 987}}, "undoped_conductivity_over_relaxation_time_1e18_per_ohm_m_s": {"600 K": 3.5e-05, "900 K": 0.0042}, "undoped_conductivity_over_relaxation_time_by_axis_1e18_per_ohm_m_s": {"a": {"600 K": 4.6e-05, "900 K": 0.0057}, "c": {"600 K": 1.5e-05, "900 K": 0.0013}}, "undoped_carriers_of_each_sign_per_cm3": {"600 K": 280000000000000.0, "900 K": 3.7e+16}, "fermi_level_above_the_conduction_band_bottom_eV": {"300 K": [-0.08, -0.01, 0.11, null], "600 K": [-0.2, -0.07, 0.1, null], "900 K": [-0.33, -0.15, 0.08, null]}, "conductivity_mass_in_electron_masses": {"300 K": [0.28, 0.28, 0.3, null], "600 K": [0.29, 0.29, 0.31, null], "900 K": [0.3, 0.31, 0.32, null]}, "seebeck_mass_in_electron_masses": {"300 K": [0.68, 0.66, 0.49, null], "600 K": [0.55, 0.54, 0.46, null], "900 K": [0.48, 0.48, 0.43, null]}, "highest_power_factor_over_relaxation_time_1e10_W_per_m_K2_s": {"300 K": 7.1, "600 K": 14, "900 K": 20}, "doping_at_that_power_factor_per_cm3": {"300 K": 3e+19, "600 K": 5e+19, "900 K": 8e+19}, "seebeck_coefficient_at_that_power_factor_microvolt_per_K": {"300 K": -169, "600 K": -170, "900 K": -170}, "gap_of_these_bands_eV": 1.27}, "ground_state": {"method": "r²SCAN+rVV10", "program": "dft", "energy_above_hull_meV_per_atom": 0, "magnetic_order": "none"}, "notes_on_the_results": {"notes": ["The bands are r²SCAN's, corrected by a fit to HSE06's own levels at 40 k-points. Near the edges the fit misses a point that is left out of it by about 1 meV, on average.", "The bands have a gap of 1.27 eV, against a gap of 0.87 eV in r²SCAN with spin–orbit coupling.", "Within 0.3 eV of their bottom, the conduction bands have minima at Γ (one valley).", "The sums count the calculated bands' states within 1.2 eV of the band edges, with BoltzTraP2's limit on the Fermi function's argument (fd._FD_XMAX) set to 60. For the second set, our script finds the mean squared velocity at each energy in bins of 0.005 meV, on up to eight randomly shifted k-meshes.", "BoltzTraP2 interpolated the bands from 308 k-points that symmetry leaves distinct, and misses further points near the edges by about 1 meV. The crystal's lattice planes lie up to 8.2 Å apart, so each k-point near a band edge was put on a line of 12 across the zone, at right angles to those planes. As a check, the sums were repeated with lines of half as many, and with a Fourier series that is smoother from one line to the next, each time with other random shifts. That changes the given tables of Seebeck coefficients and conductivities by 2% or less, with a coefficient's size taken as at least 86 μV/K and at most 500. The values along an axis are null wherever it conducts under 2% as well as the best, since the fit's errors of a few meV can exceed the bands' own dispersion along it.", "The undoped values hang on the gap, and the coefficient above all on the assumption that electrons and holes have the same relaxation time. At 600 and 900 K they hold only for a perfect crystal, since a real one's defects can outnumber so few carriers. At 300 K so few carriers cross the gap that they aren't given.", "A Seebeck coefficient is also null where the Fermi level would lie over 0.5 eV beyond the gap, which wasn't calculated.", "The values without an axis are for grains of all orientations side by side. It can conduct under 5% as well along c as it does at best, so the coefficient there is of little use, and a few carriers of the other sign can set it.", "The remaining notes are on the crystal's structure and ground state.", "At its size, the gap in r²SCAN+rVV10 is typically 20 to 40% too narrow, by our tests, and can be under half the real one."]}, "run_times": {"this_property": ["r²SCAN single point, 2 runs (7 atoms): 9 s (75 k-points) and 11 s (243 k-points) on 4 vCPUs (AMD EPYC).", "r²SCAN single point with band energies, 2 runs (7 atoms, 147 k-points): 10 s (bands at 7 k-points) and 16 s (bands at 65 k-points) on 4 vCPUs (AMD EPYC).", "r²SCAN+SOC single point with band energies, 3 runs (7 atoms, 100 k-points): from 12 s (bands at 30 k-points) to 24 s (bands at 95 k-points) on 16 vCPUs (AMD EPYC), summing to 54 s.", "r²SCAN+SOC single point with band energies (7 atoms, 100 k-points, bands at 6 k-points): 20 s on 4 vCPUs (AMD EPYC).", "Gaussian-process model of a hybrid's correction to the bands, 3 runs: 1 to 2 s each on 4 vCPUs (AMD EPYC), summing to 5 s.", "HSE06+SOC single point with band energies, 2 runs (7 atoms, 25 k-points, light settings): 50 s (bands at 15 k-points) and 60 s (bands at 19 k-points) on 16 vCPUs (AMD EPYC).", "r²SCAN+SOC single point with band energies, 2 runs (7 atoms, 100 k-points): 20 s (bands at 86 k-points) and 21 s (bands at 85 k-points) on 16 vCPUs (Intel Xeon).", "BoltzTraP2, band interpolation and Boltzmann transport, 3 runs (7 atoms, 7 bands): from 10 s (308 irreducible k-points) to 12 s (199 irreducible k-points) on 4 vCPUs (AMD EPYC), summing to 32 s.", "BoltzTraP2, band interpolation and search for valleys (7 atoms, 7 bands, 143 irreducible k-points): 3 s on 4 vCPUs (AMD EPYC).", "Together these used 62 vCPU-minutes."]}}